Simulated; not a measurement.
{"material": "Fm-3m Cu(111) on Pnma NiSi(011)", "family": "joints between two conductors", "design": {"substrate": "NiSi", "film": "Cu", "fit": 1}, "method": "One abrupt interface between two stoichiometric slabs in vacuum, at 0 K, with the film strained to the substrate. Indices are on the axes of each space group's standard setting. Each crystal was relaxed beforehand in r²SCAN+rVV10 in VASP. The learned potential PET-MAD ranked its faces and endings, and with D3 chose the arrangement, and but for magnetic metals and some other magnets set the film's thinning and inner displacements and each slab's far face, which DFT holds as they are. r²SCAN+rVV10 in our DFT code (PAW, 480 eV, dipole correction) relaxed up to 6 Å on each side of the interface, and the same atoms of each slab alone, for up to three pairs of endings. The values are those of the pair with the highest work of separation less the cost of its two cuts, which is the potential's less what the bare slabs gain in DFT.", "check_against_measurements": {"summary": "The works were compared with published values for 30 pairs. The 6 pairs of solid elements, whose values rest on estimated surface energies, were 0.27 J/m² off (root mean square), but the 24 of a metal on a carbide, nitride or boride, mostly measured as liquid drops and then raised by 28% (the median by which the solid metals' calculated surface energies exceed their liquids' measured surface tensions), were 1.3 J/m² too high on average, and their differences hardly beat predicting none (1.15 against 1.26 J/m²). The work functions of 41 faces, nearly all of elements, were 0.31 eV off, and 0.11 eV too low on average. Works between other compounds, and the distance, are unchecked. About a fifth of the library was added after this comparison: most of its magnets, ordered alloys and semimetals, every crystal of over 24 atoms, and those with Pr, Nd or a noble gas.", "properties": {"work of separation": {"bar": "missed, with an error in a change of 1.18 J/m², against a bar of 0.45 and 1.44 for predicting no change", "least_change_taken_as_resolved": "1.45 J/m²"}, "contact potential": {"bar": "missed, with an error in a change of 0.41 eV, against a bar of 0.30 and 0.82 for predicting no change", "least_change_taken_as_resolved": "0.45 eV"}}}, "warnings": ["Nothing tests how far the two crystals would react in time, or whether this interface could be grown. Other faces, endings or oxygen contents can give very different values."], "substrate": {"formula": "NiSi", "space_group": "Pnma", "lattice_lengths_A": [5.109, 3.329, 5.567], "face": "(011)", "cells_in_the_ending": 1, "outer_planes_before_relaxing": "Si₂, Ni₂ at 0.8 Å, Ni₂ at 1.1 Å, Si₂ at 1.9 Å", "on_the_relaxed_bare_face": "each element's outermost atom lies at a depth of 0.0 Å for Si and 0.8 Å for Ni", "bare_work_function_eV": 4.77}, "film": {"formula": "Cu", "space_group": "Fm-3m", "lattice_lengths_A": [3.569, 3.569, 3.569], "face": "(111)", "cells_in_the_ending": 1, "outer_planes_before_relaxing": "Cu, Cu at 2.1 Å", "note": "The lattice lengths are the unstrained crystal's, and the bare levels the strained film's.", "bare_work_function_eV": 4.95}, "fit": "12 cells of Cu(111) on 2 of NiSi(011), with [10-1] along [100], in 66.3 Å² and 152 atoms; the film is strained by +1.2% and −1.1% in the plane and +0.1% along its normal", "values": {"work_of_separation_J_per_m2": 3.02, "shortest_distance_across_A": 2.2, "contact_potential_eV": 0.17}, "standard_errors": {}, "definitions": {"work_of_separation_J_per_m2": "The energy to part the interface into two relaxed slabs, with the film still strained.", "shortest_distance_across_A": "The shortest distance between an atom of the substrate and one of the film.", "contact_potential_eV": "The film's work function less the substrate's, on the bare faces that join."}, "search": ["the learned potential PET-MAD, with D3's dispersion, relaxed 32 placings, and has a work of separation of 3.35 J/m² for this one", "NiSi ends, before relaxing and in one cell of its face, in Si₂, Ni₂ at 0.8 Å, Ni₂ at 1.1 Å, Si₂ at 1.9 Å"], "other_endings": [], "bonding": "shortest distance across 2.20 Å (Cu–Si, the film's atom first); contacts within 1.17 times their covalent radii and 0.7 Å of both atoms' shortest: Cu–Si 19.6 per nm² at 2.20–2.83 Å, Cu–Ni 22.6 per nm² at 2.58–2.99 Å", "structure": {"cell_A": [[5.109, 0.0, 0.0], [0.0, 12.972, 0.0], [0.0, 0.0, 38.4]], "symbols": "Si Si Ni Ni Ni Ni Si Si Si Si Ni Ni Ni Ni Si Si Si Si Ni Ni Ni Ni Si Si Si Si Ni Ni Ni Ni Si Si Si Si Ni Ni Ni Ni Si Si Si Si Ni Ni Ni Ni Si Si Si Si Ni Ni Ni Ni Si Si Si Si Ni Ni Ni Ni Si Si Si Si Ni Ni Ni Ni Si Si Si Si Ni Ni Ni Ni Si Si Cu Cu Cu Cu Cu Cu Cu Cu Cu Cu Cu Cu Cu Cu Cu Cu Cu Cu Cu Cu Cu Cu Cu Cu Cu Cu Cu Cu Cu Cu Cu Cu Cu Cu Cu Cu Cu Cu Cu Cu Cu Cu Cu Cu Cu Cu Cu Cu Cu Cu Cu Cu Cu Cu Cu Cu Cu Cu Cu Cu Cu Cu Cu Cu Cu Cu Cu Cu Cu Cu Cu Cu", "substrate_atoms": 80, "positions_from_the_learned_potential_A": [[1.68, 4.68, 6.78], [0.87, 1.44, 6.78], [2.55, 6.63, 7.51], [5.11, 3.39, 7.51], [2.49, 2.76, 7.75], [0.07, 6.0, 7.75], [3.49, 4.69, 8.43], [4.18, 1.45, 8.43], [1.62, 6.16, 9.49], [0.94, 2.92, 9.49], [2.61, 1.61, 10.22], [5.06, 4.85, 10.23], [2.53, 4.28, 10.56], [0.03, 1.04, 10.55], [3.48, 6.21, 11.33], [4.19, 2.97, 11.34], [1.64, 1.33, 12.28], [0.91, 4.57, 12.28], [2.6, 3.28, 13.05], [5.07, 0.03, 13.05], [2.51, 5.93, 13.4], [0.04, 2.69, 13.4], [3.47, 1.39, 14.18], [4.19, 4.64, 14.18], [1.63, 2.99, 15.14], [0.93, 6.24, 15.13], [2.59, 4.93, 15.91], [5.07, 1.68, 15.93], [2.52, 1.12, 16.26], [0.05, 4.36, 16.25], [3.5, 3.06, 17.03], [4.15, 6.28, 17.03], [1.64, 4.64, 18.02], [0.94, 1.35, 18.03], [2.59, 0.03, 18.83], [5.09, 3.32, 18.8], [2.52, 2.67, 19.04], [0.06, 5.96, 19.03], [3.47, 4.63, 19.69], [4.23, 1.4, 19.7], [1.68, 11.16, 6.78], [0.87, 7.92, 6.78], [2.55, 0.14, 7.51], [5.11, 9.88, 7.51], [2.49, 9.24, 7.75], [0.07, 12.48, 7.75], [3.49, 11.18, 8.43], [4.18, 7.93, 8.43], [1.62, 12.65, 9.49], [0.94, 9.4, 9.49], [2.61, 8.09, 10.22], [5.06, 11.34, 10.23], [2.53, 10.77, 10.56], [0.03, 7.52, 10.55], [3.48, 12.7, 11.33], [4.19, 9.45, 11.34], [1.64, 7.82, 12.28], [0.91, 11.06, 12.28], [2.6, 9.76, 13.05], [5.07, 6.52, 13.05], [2.51, 12.42, 13.4], [0.04, 9.18, 13.4], [3.47, 7.88, 14.18], [4.19, 11.12, 14.18], [1.63, 9.5, 15.11], [0.92, 12.75, 15.13], [2.59, 11.44, 15.88], [5.07, 8.17, 15.89], [2.52, 7.61, 16.24], [0.05, 10.86, 16.21], [3.48, 9.57, 16.91], [4.17, 12.76, 17.07], [1.6, 11.14, 17.95], [0.93, 7.8, 17.95], [2.61, 6.57, 18.9], [5.05, 9.81, 18.6], [2.49, 9.12, 18.87], [0.01, 12.38, 19.13], [3.37, 11.0, 19.66], [4.3, 7.99, 19.64], [1.25, 8.72, 31.62], [2.52, 8.02, 29.6], [2.53, 9.47, 27.57], [1.22, 8.78, 25.51], [2.45, 8.08, 23.5], [2.57, 9.49, 21.41], [2.52, 6.56, 31.62], [3.8, 5.86, 29.6], [3.81, 7.3, 27.57], [2.5, 6.61, 25.55], [3.76, 5.88, 23.57], [3.64, 7.26, 21.6], [3.8, 8.72, 31.62], [5.08, 8.02, 29.6], [5.08, 9.47, 27.57], [3.79, 8.76, 25.52], [5.06, 8.09, 23.42], [0.01, 9.58, 21.28], [5.08, 6.56, 31.62], [1.25, 5.86, 29.6], [1.25, 7.3, 27.57], [5.07, 6.63, 25.54], [1.18, 5.95, 23.51], [1.14, 7.36, 21.16], [1.25, 4.4, 31.62], [2.52, 3.69, 29.6], [2.53, 5.14, 27.57], [1.25, 4.45, 25.52], [2.53, 3.73, 23.49], [2.34, 5.21, 21.56], [2.52, 2.24, 31.62], [3.8, 1.53, 29.6], [3.81, 2.98, 27.57], [2.55, 2.29, 25.54], [3.84, 1.58, 23.49], [3.78, 3.03, 21.42], [3.8, 4.4, 31.62], [5.08, 3.69, 29.6], [5.08, 5.14, 27.57], [3.81, 4.43, 25.54], [5.11, 3.73, 23.46], [5.0, 5.19, 21.46], [5.08, 2.24, 31.62], [1.25, 1.53, 29.6], [1.25, 2.98, 27.57], [5.1, 2.28, 25.52], [1.33, 1.62, 23.51], [1.21, 3.03, 21.28], [1.25, 0.07, 31.62], [2.52, 12.34, 29.6], [2.53, 0.82, 27.57], [1.28, 0.14, 25.56], [2.54, 12.41, 23.48], [2.59, 0.91, 21.36], [2.52, 10.88, 31.62], [3.8, 10.18, 29.6], [3.81, 11.63, 27.57], [2.51, 10.93, 25.51], [3.81, 10.22, 23.5], [4.0, 11.78, 21.63], [3.8, 0.07, 31.62], [5.08, 12.34, 29.6], [5.08, 0.82, 27.57], [3.81, 0.12, 25.54], [0.06, 12.4, 23.6], [0.16, 0.83, 21.6], [5.08, 10.88, 31.62], [1.25, 10.18, 29.6], [1.25, 11.63, 27.57], [5.08, 10.92, 25.54], [1.24, 10.25, 23.4], [1.44, 11.69, 21.23]], "relaxed_positions_A": [[1.68, 4.68, 6.78], [0.87, 1.44, 6.78], [2.55, 6.63, 7.51], [5.11, 3.39, 7.51], [2.49, 2.76, 7.75], [0.07, 6.0, 7.75], [3.49, 4.69, 8.43], [4.18, 1.45, 8.43], [1.62, 6.16, 9.49], [0.94, 2.92, 9.49], [2.61, 1.61, 10.22], [5.06, 4.85, 10.23], [2.53, 4.28, 10.56], [0.03, 1.04, 10.55], [3.48, 6.21, 11.33], [4.19, 2.97, 11.34], [1.64, 1.33, 12.28], [0.91, 4.57, 12.28], [2.6, 3.28, 13.05], [5.07, 0.03, 13.05], [2.51, 5.93, 13.4], [0.04, 2.69, 13.4], [3.47, 1.39, 14.18], [4.19, 4.64, 14.18], [1.63, 3.01, 15.16], [0.93, 6.25, 15.15], [2.6, 4.94, 15.92], [5.07, 1.7, 15.93], [2.52, 1.13, 16.27], [0.05, 4.38, 16.26], [3.51, 3.06, 17.06], [4.15, 6.3, 17.07], [1.66, 4.67, 18.05], [0.92, 1.39, 18.06], [2.59, 0.08, 18.85], [5.09, 3.36, 18.82], [2.52, 2.71, 19.06], [0.07, 5.99, 19.05], [3.47, 4.68, 19.75], [4.24, 1.45, 19.75], [1.68, 11.16, 6.78], [0.87, 7.92, 6.78], [2.55, 0.14, 7.51], [5.11, 9.88, 7.51], [2.49, 9.24, 7.75], [0.07, 12.48, 7.75], [3.49, 11.18, 8.43], [4.18, 7.93, 8.43], [1.62, 12.65, 9.49], [0.94, 9.4, 9.49], [2.61, 8.09, 10.22], [5.06, 11.34, 10.23], [2.53, 10.77, 10.56], [0.03, 7.52, 10.55], [3.48, 12.7, 11.33], [4.19, 9.45, 11.34], [1.64, 7.82, 12.28], [0.91, 11.06, 12.28], [2.6, 9.76, 13.05], [5.07, 6.52, 13.05], [2.51, 12.42, 13.4], [0.04, 9.18, 13.4], [3.47, 7.88, 14.18], [4.19, 11.12, 14.18], [1.63, 9.51, 15.13], [0.92, 12.76, 15.15], [2.59, 11.45, 15.9], [5.08, 8.18, 15.88], [2.52, 7.62, 16.25], [0.05, 10.88, 16.23], [3.5, 9.57, 16.97], [4.16, 12.78, 17.09], [1.62, 11.17, 18.0], [0.92, 7.85, 17.98], [2.61, 6.61, 18.9], [5.06, 9.86, 18.68], [2.49, 9.15, 18.92], [0.01, 12.43, 19.13], [3.36, 11.05, 19.72], [4.31, 8.02, 19.7], [1.25, 8.72, 31.74], [2.53, 8.01, 29.71], [2.53, 9.46, 27.68], [1.23, 8.78, 25.6], [2.45, 8.09, 23.57], [2.57, 9.52, 21.47], [2.53, 6.56, 31.74], [3.8, 5.85, 29.71], [3.81, 7.3, 27.68], [2.51, 6.61, 25.64], [3.77, 5.9, 23.64], [3.64, 7.28, 21.66], [3.8, 8.72, 31.74], [5.08, 8.01, 29.71], [5.08, 9.46, 27.68], [3.79, 8.77, 25.61], [5.06, 8.11, 23.49], [0.02, 9.58, 21.37], [5.08, 6.56, 31.74], [1.25, 5.85, 29.71], [1.25, 7.3, 27.68], [5.07, 6.63, 25.63], [1.18, 5.96, 23.58], [1.15, 7.38, 21.19], [1.25, 4.39, 31.74], [2.53, 3.69, 29.71], [2.53, 5.14, 27.68], [1.26, 4.45, 25.61], [2.53, 3.74, 23.56], [2.35, 5.22, 21.64], [2.53, 2.23, 31.74], [3.8, 1.53, 29.71], [3.81, 2.98, 27.68], [2.55, 2.29, 25.63], [3.84, 1.59, 23.56], [3.77, 3.06, 21.47], [3.8, 4.39, 31.74], [5.08, 3.69, 29.71], [5.08, 5.14, 27.68], [3.82, 4.44, 25.63], [5.11, 3.75, 23.51], [5.0, 5.22, 21.51], [5.08, 2.23, 31.74], [1.25, 1.53, 29.71], [1.25, 2.98, 27.68], [5.1, 2.28, 25.61], [1.33, 1.62, 23.58], [1.21, 3.05, 21.3], [1.25, 0.07, 31.74], [2.53, 12.34, 29.71], [2.53, 0.81, 27.68], [1.28, 0.13, 25.65], [2.54, 12.43, 23.53], [2.59, 0.91, 21.4], [2.53, 10.88, 31.74], [3.8, 10.18, 29.71], [3.81, 11.62, 27.68], [2.51, 10.93, 25.6], [3.81, 10.23, 23.57], [4.0, 11.78, 21.69], [3.8, 0.07, 31.74], [5.08, 12.34, 29.71], [5.08, 0.81, 27.68], [3.81, 0.12, 25.63], [0.05, 12.41, 23.66], [0.14, 0.85, 21.66], [5.08, 10.88, 31.74], [1.25, 10.18, 29.71], [1.25, 11.62, 27.68], [5.08, 10.92, 25.63], [1.24, 10.26, 23.48], [1.42, 11.71, 21.26]], "largest_force_eV_per_A": 0.021}, "run_times": ["structure search with the learned potential PET-MAD and D3 (152 atoms): 130 s on 16 vCPUs (Intel Xeon).", "r²SCAN+rVV10 relaxation of a slab in our DFT code, 3 runs (72 to 152 atoms): 91 to 475 s each on 16 vCPUs (AMD EPYC).", "r²SCAN+rVV10 single point of a slab in our DFT code, 3 runs (72 to 152 atoms): 124 to 502 s each on 16 vCPUs (AMD EPYC)."]}